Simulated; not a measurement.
{"formula": "Li2MnH5", "space_group": "Pmn2_1", "property": "refractive index and optical absorption", "method": {"name": "r²SCAN by independent particles, moved to HSE06's gap, without excitons, local fields, phonons or spin–orbit coupling", "program": "dft", "known_error": "We have no test on magnets, and in our tests on 54 other crystals with direct gaps over 1.2 eV, it missed the refractive index measured below the gap by 3% on average."}, "notes": ["HSE06 can hold up moments and open a false gap in a compound that is really a metal, as many with one d electron or a mixed valence are.", "The onsets share the error of HSE06's gap. In our tests on 44 magnetic insulators of 3d metals, HSE06 missed the measured gap, mostly an edge of absorption, by 0.7 eV on average, and was usually too wide.", "The remaining notes are on the crystal's structure and ground state.", "r²SCAN can choose the wrong magnetic order, or give one to a crystal that really has none."], "caution": "Some of these results are doubtful; see the notes after them.", "values": {"refractive_index_at_long_wavelengths": 2.95, "electronic_permittivity": 8.69, "refractive_index_at_589_nm": 2.64, "refractive_index_at_589_nm_by_polarisation": {"along a": 2.16, "along b": 3.07, "along c": 2.78}, "birefringence_at_long_wavelengths": 0.726, "birefringence_at_589_nm": 0.908, "abbe_number": null, "onset_of_direct_absorption_at_1_per_μm_eV": 1.51, "onset_above_band_gap_eV": 0.04, "onset_of_direct_absorption_at_10_per_μm_eV": 1.52, "direct_absorption_at_589_nm_per_μm": 38, "efficiency_of_an_ideal_solar_cell_0.5_μm_thick_by_direct_absorption_percent": 30.9}, "structure": {"cell": {"a": 5.415, "b": 8.048, "c": 4.994}, "sites": [["Li", "4b", 0.242, 0.0787, 0], ["Li", "4b", 0.2489, 0.5751, 0.3648], ["Mn", "2a", 0, 0.2394, 0.4831], ["Mn", "2a", 0, 0.7414, 0.8673], ["H", "2a", 0, 0.0578, 0.3167], ["H", "2a", 0, 0.2315, 0.8401], ["H", "2a", 0, 0.4385, 0.5669], ["H", "2a", 0, 0.5643, 0.0385], ["H", "2a", 0, 0.7422, 0.5507], ["H", "2a", 0, 0.9365, 0.7881], ["H", "4b", 0.1861, 0.8116, 0.0973], ["H", "4b", 0.2299, 0.321, 0.2565]], "relaxed_in": "r²SCAN", "starting_structure": "a calculated one from the Alexandria database"}, "ground_state": {"method": "r²SCAN", "program": "dft", "energy_above_hull_meV_per_atom": 43, "magnetic_order": "antiferromagnetic", "kind_of_order_is_decided_in_this_method": false}, "notes_on_the_results": {"notes": ["Every transition is moved up by 0.93 eV, which makes the least direct gap 1.51 eV, as in HSE06. The band gap in HSE06 is 1.47 eV, and without phonons nothing is absorbed between the two.", "The transition across r²SCAN's least direct gap is weak: its Kane energy 2|p|²/m is 0.12 eV, as a mean over polarisations (0.00 along a, 0.35 along b and 0.00 along c). No transition at that point up to 3.0 eV higher has a mean Kane energy of 1 eV. But absorption is strong just above that gap, so the transition across the least direct gap doesn't describe the edge.", "Some polarisation reaches 1 per μm at 1.51 eV, and at 1.71 eV all of them do, a spread of 0.20 eV. By axis, it is first reached at 1.51 eV along a, 1.51 eV along b and 1.71 eV along c.", "Up to 9 eV, the mean ε₂, smoothed by 0.1 eV, has 5 peaks, of which the lowest in energy and the most prominent are 11 at 1.6 eV, 5.1 at 2.9 eV, 4.8 at 4.4 eV and 5.8 at 8.0 eV.", "Light of 589 nm lies above the direct gap, so the index there is the real part of a complex one, which we haven't tested and which can change fast with the wavelength. The mean index doesn't rise from 656 nm to 486, where it is 3.61 and 2.06, so it has no Abbe number.", "Sunlight (AM1.5G) offers 30.2 mA/cm² above the band gap of 1.47 eV, of which a film 500 nm thick on a mirror, with no reflection at its front, absorbs 28.7. With only the radiative loss of a perfect absorber with that gap, a film's efficiency would be 30.9%. That is as uncertain as the absorption near the edge.", "The shift exceeds the gap that it corrects, so the strength of the absorption near the edge is uncertain. Where that absorption is strong, the index is uncertain too, even at long wavelengths. In a magnet one shift for all transitions is crude, and those within an ion's own shell, which colour many such crystals, are missing.", "The remaining notes are on the crystal's structure and ground state.", "The crystal's relaxation began in space group Pnma with 32 atoms in the primitive cell, and didn't keep that symmetry.", "The magnetic order is undecided, since a last start reached a state below the one that is given, and no other orders were tried there.", "Against the structure on which the magnetic orders were first compared, the lowest one's relaxation shifts atoms by up to 0.13 Å.", "Relaxed from the opposed order's symmetrised structure and larger moments, the crystal reaches a state with parallel spins that lies 0.2 meV per Mn below the state that is given, with a gap of about 0.6 eV. So it would distort, and the values are the undistorted crystal's.", "Without a U, the gap in r²SCAN of a compound with moments on an open d shell can be several times too narrow."]}, "run_times": {"this_property": ["HSE06 single point with band energies (64 atoms, 18 k-points, bands at 8 k-points, spin-polarised): 2.6 min on 16 vCPUs (Intel Xeon).", "r²SCAN single point with independent-particle optics (64 atoms, 100 k-points, 50-point k-mesh for the optics, 270 bands, k·p interpolation between the k-points, spin-polarised): 3.0 min on 16 vCPUs (Intel Xeon).", "r²SCAN single point with independent-particle optics (64 atoms, 100 k-points, 1 k-point for the optics, 113 empty bands, spin-polarised): 97 s on 16 vCPUs (Intel Xeon).", "Together these used 1.9 vCPU-hours."]}}